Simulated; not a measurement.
{"formula": "Nd3InC", "space_group": "Pm-3m", "property": "electric field gradients and quadrupole couplings", "method": {"name": "r²SCAN", "program": "our DFT code", "known_error": "In our tests on 74 crystals, 83 quadrupole couplings of various elements lay typically 10% from the measured ones, and within 25% four times in five, though small ones can be far off."}, "notes": ["The gradients are for atoms at rest. Vzz is the tensor's principal value of largest size.", "Spin–orbit coupling is left out, which can move the gradients at and beside In. In our tests it moved some heavy elements' by next to nothing, and Bi's in Bi₂Se₃ by over half.", "In our tests on five metals of lanthanides with 4f in the core, each relaxed in both codes, our DFT code's and VASP's gradients at atoms other than the lanthanide and Pt differed by up to a quarter, and small ones and their asymmetries by more.", "The remaining notes are on the crystal's structure and ground state.", "Nd is calculated as trivalent, with its 4f electrons held in the core, so their moment and levels are left out. Its PAW file is pslibrary's, regenerated with an added f projector that was set by agreement with VASP."], "caution": "The crystal's structure or ground state is in some doubt; see the notes after the results.", "values": {"sites": {"Nd": {"Vzz_1e21_V_per_m2": null}, "In": {"Vzz_1e21_V_per_m2": 0.0}, "C": {"Vzz_1e21_V_per_m2": 0.0}}}, "structure": {"cell": {"a": 5.132}, "sites": [["Nd", "3c", 0, 0.5, 0.5], ["In", "1a", 0, 0, 0], ["C", "1b", 0.5, 0.5, 0.5]], "relaxed_in": "r²SCAN", "starting_structure": "a measured one from the Crystallography Open Database"}, "ground_state": {"method": "r²SCAN", "program": "our DFT code", "energy_above_hull_meV_per_atom": 0, "magnetic_order_without_4f_moments": "none"}, "notes_on_the_results": {"notes": ["In 10²¹ V/m², Vzz comes out as −35.8 (asymmetry 0.00) at Nd. That isn't given as a value, since the 4f electrons are frozen as a round shell, which leaves out their own gradient.", "The remaining notes are on the crystal's structure and ground state.", "Learned potentials relaxed some other structures of this formula and put them higher, and DFT didn't calculate them, so one may still be lower."]}, "run_times": {"this_property": ["Our DFT code, r²SCAN single point with electric field gradients, 2 runs (5 atoms): 6 s (1,372 k-points) and 9 s (2,916 k-points) on 4 vCPUs (AMD EPYC)."]}}